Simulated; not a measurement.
{"formula": "Ag2MgSiS4", "space_group": "I-4", "property": "relaxed structure and formation energy", "method": {"name": "r²SCAN", "program": "dft", "known_error": "On compounds other than oxides and halides in our tests, it missed measured formation enthalpies by 0.06 eV per atom and volumes by 1.6% on average. Its competing phases and elements may have used any of our builds. Put on one zero, their energies agreed within 0.13 meV per atom in nine of ten, but about one magnetic run in fifty ended in another state."}, "notes": ["A learned potential took the relaxation's first steps, and DFT finished it. No distortion of lower symmetry was looked for, except any that an order of spins or orbitals brings, so the crystal may be unstable against one.", "The hull is built from a list of measured and predicted phases of these elements, in the same method. Most of those were relaxed by a learned potential and then loosely by DFT, which in a few left the potential's cell as it was.", "In our tests the cohesive energies of 22 transition metals missed by 0.4 eV per atom on average, and a compound carries its elements' errors in proportion.", "A label such as Ag1 counts that element's sites, in the structure's order.", "The formation energy is relative to fcc Ag, hcp Mg, diamond Si and orthorhombic S₈.", "Our list of phases has no other structure of this formula, so none was compared.", "r²SCAN puts Cu's and Ag's filled d levels too high, so such a compound's gap is typically 0.6 to 1.1 eV too narrow, and can close."], "values": {"formation_energy_eV_per_atom": -0.786, "energy_above_hull_meV_per_atom": 6, "cohesive_energy_eV_per_atom": 3.78, "band_gap_eV": 2.26, "gap_is_direct": false, "least_direct_gap_eV": 2.5, "density_g_per_cm3": 3.8, "volume_Å3_per_atom": 21.66, "magnetic_order": "none", "dimensions_of_bonding": 3, "is_polar": false, "nearest_neighbours_Å": {"Si–S": 2.14, "Mg–S": 2.44, "Ag–S": 2.54}, "neighbours": {"Ag1": "4 S at 2.54 Å [AgS₄ tetrahedron]", "Ag2": "4 S at 2.60 Å [AgS₄ tetrahedron, angles 103 to 124°]", "Mg": "4 S at 2.44 Å [MgS₄ tetrahedron]", "Si": "4 S at 2.14 Å [SiS₄ tetrahedron]", "S": "1 Si at 2.14 Å, 1 Mg at 2.44 Å and 2 Ag at 2.54 and 2.60 Å"}, "shortest_distances_of_other_pairs_Å": {"Ag–Ag": 3.9, "Ag–Mg": 3.9, "Ag–Si": 3.9, "Mg–Si": 3.9}, "lowest_mixture_of_other_formulas": [{"formula": "Mg2SiS4", "space_group": "Pnma", "share_of_atoms": 0.438, "formation_energy_eV_per_atom": -1.327, "structure_is_from": "the Materials Project"}, {"formula": "Ag10Si3S11", "space_group": "P-1", "share_of_atoms": 0.429, "formation_energy_eV_per_atom": -0.4, "structure_is_from": "the Materials Project"}, {"formula": "Ag8SiS6", "space_group": "Pna2_1", "share_of_atoms": 0.134, "formation_energy_eV_per_atom": -0.295, "structure_is_from": "the Materials Project"}], "energy_above_that_mixture_meV_per_atom": 6}, "structure": {"cell": {"a": 5.714, "c": 10.617}, "sites": [["Ag", "2a", 0, 0, 0], ["Ag", "2c", 0, 0.5, 0.25], ["Mg", "2b", 0, 0, 0.5], ["Si", "2d", 0, 0.5, 0.75], ["S", "8g", 0.2088, 0.276, 0.6348]], "relaxed_in": "r²SCAN", "before_relaxation": {"source": "a calculated one from the Alexandria database", "space_group": "I-4", "cell": {"a": 5.737, "c": 10.742}, "sites": [["Ag", "2a", 0, 0, 0], ["Ag", "2c", 0, 0.5, 0.25], ["Mg", "2b", 0, 0, 0.5], ["Si", "2d", 0, 0.5, 0.75], ["S", "8g", 0.2094, 0.276, 0.635]]}}, "notes_on_the_results": {"notes": ["Through its 4 S, each Ag shares corners with 4 Ag (Ag–S–Ag 99°), 4 Mg and 4 Si. Through its 4 S, Mg shares corners with 8 Ag and 4 Si. Through its 4 S, Si shares corners with 8 Ag and 4 Mg.", "No moments survive from a start with parallel spins.", "The band gap is indirect, from a point near k = (0.54, 0.04, 0) to Γ. The least direct gap lies at Γ. Here k is in the reciprocal axes of the conventional cell."]}, "run_times": {"relaxation_and_ground_state": ["The learned potential PET-MAD, first guess at the structure, which DFT may not use (8 atoms): 18 s on 4 vCPUs (Intel Xeon).", "r²SCAN single point, 2 runs (8 atoms): 11 s (4×4×4 k-mesh, spin-polarised) and 15 s (245 k-points) on 4 vCPUs.", "r²SCAN relaxation (8 atoms, 4×4×4 k-mesh, 4 steps): 11 s on 4 vCPUs (Intel Xeon).", "r²SCAN single point with band energies, 2 runs (8 atoms, 4×4×4 k-mesh): 13 s (bands at 27 k-points) and 20 s (bands at 63 k-points) on 4 vCPUs (Intel Xeon).", "Together these used 5.9 vCPU-minutes."]}}